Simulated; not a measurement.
{"formula": "CsMn2SnCl8", "space_group": "P-3", "property": "band gap", "method": {"name": "HSE06, without phonons or spin–orbit coupling, but for the values that name the coupling", "program": "dft", "known_error": "We have no test on such magnets, and in our tests on 44 magnetic insulators of 3d metals HSE06 missed the measured gap by 0.7 eV on average."}, "notes": ["The least direct gap is taken within one spin.", "HSE06's band edges were sought on its k-mesh, at points where the ground state's bands lie at or near their edges, and where its own levels pointed to a narrower gap. So a place that symmetry doesn't fix is usually taken from those bands, and is only rough.", "HSE06 can hold up moments and open a false gap in a compound that is really a metal, as many with one d electron or a mixed valence are.", "That is with the moments along c, and is only an estimate, since a magnet's band edges may be other states in the two methods.", "Coordinates of k are in the reciprocal axes of the conventional cell.", "The remaining notes are on the crystal's structure and ground state.", "r²SCAN+U+rVV10 can choose the wrong magnetic order, or give one to a crystal that really has none."], "caution": "The crystal's structure or ground state is in some doubt; see the notes after the results.", "structure": {"cell": {"a": 6.435, "c": 9.317}, "sites": [["Cs", "1a", 0, 0, 0], ["Mn", "2d", "1/3", "2/3", 0.251], ["Sn", "1b", 0, 0, 0.5], ["Cl", "2d", "1/3", "2/3", 0.0057], ["Cl", "6g", -0.0203, 0.3167, 0.3328]], "relaxed_in": "r²SCAN+U+rVV10 (U = 1.7 eV on Mn)", "starting_structure": "a calculated one from the Alexandria database"}, "values": {"band_gap_eV": 0.93, "gap_type": "between opposite spins", "valence_top_at": "near k = (0.1, 0.21, 0.43)", "conduction_bottom_at": "Γ", "least_direct_gap_eV": 2.09, "least_direct_gap_at": "Γ", "band_gap_with_spin_orbit_eV": 0.93, "sizes_of_the_largest_moments_within_atomic_spheres_μB": {"Mn": 4.25, "Sn": 0.24}}, "ground_state": {"method": "r²SCAN+U+rVV10", "program": "dft", "energy_above_hull_meV_per_atom": 133, "band_gap_eV": 0.4, "band_gap_with_spin_orbit_eV": 0.4, "magnetic_order": "ferromagnetic", "kind_of_order_is_decided_in_this_method": false}, "notes_on_the_results": {"notes": ["The valence top is in the minority spin, and the conduction bottom in the other.", "Spin–orbit coupling doesn't change the gap in r²SCAN+U+rVV10 on this structure, and so is taken not to change HSE06's.", "The remaining notes are on the crystal's structure and ground state.", "The magnetic order is undecided, since the lowest states are too close to rank with confidence.", "The gap depends on the order: in r²SCAN+U+rVV10 and on the same k-points, another state, with opposed spins and no net moment, has a gap that is 0.22 eV wider."]}, "run_times": {"this_property": ["HSE06 single point with band energies, 2 runs (12 atoms, 24 k-points, bands at 3 k-points, spin-polarised): 52 to 67 s each on 16 vCPUs (Intel Xeon).", "PBEsol+U single point, 2 runs (12 atoms, 9 k-points, spin-polarised): 7 to 8 s each on 4 vCPUs (Intel Xeon).", "PBEsol+U search for the lowest filling of the orbitals (12 atoms, 9 k-points, spin-polarised, light settings): 7 s on 4 vCPUs (Intel Xeon).", "Together these used 33 vCPU-minutes."]}}